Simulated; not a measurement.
{"formula": "Sr3Rh2PaO9", "space_group": "C2/m", "property": "relaxed structure and formation energy", "method": {"name": "r²SCAN", "program": "dft", "known_error": "On compounds of Pa to Cm in our tests, with or without rVV10, it missed over 50 measured formation enthalpies by 0.07 to 0.08 eV per atom and 147 volumes by 2.2% on average. Its competing phases and elements may have used any of our builds. Put on one zero, their energies agreed within 0.13 meV per atom in nine of ten, but about one magnetic run in fifty ended in another state."}, "notes": ["A learned potential took the relaxation's first steps, and DFT finished it. No distortion of lower symmetry was looked for, except any that an order of spins or orbitals brings, so the crystal may be unstable against one.", "The values with spin–orbit coupling rest on a further run, with no atom moved and the spins started along c. All the others leave it out. With Pa to Cm we haven't tested the coupling's effect on the formation energy against measurement, and it can differ much between functionals and between programs.", "The hull is built from a list of measured and predicted phases of these elements, in the same method. Most of those were relaxed by a learned potential and then loosely by DFT, which in a few left the potential's cell as it was.", "In our tests the cohesive energies of 22 transition metals missed by 0.4 eV per atom on average, and a compound carries its elements' errors in proportion.", "In our tests the cohesive energies of Th to Cm missed by up to 1 eV per atom.", "The states at the Fermi level are averaged over about 0.1 eV.", "A label such as Sr1 counts that element's sites, in the structure's order.", "The formation energy is relative to fcc Sr (ferromagnetic in r²SCAN, unlike the real metal; the moments lower that metal by about 8 meV per Sr atom), fcc Rh, tetragonal Pa and O₂ molecules.", "Our list of phases has no other structure of this formula, so none was compared.", "Few compounds of Pa have been made, so a missing competing phase is likelier than usual.", "Protactinium has no stable isotope, so this crystal is radioactive.", "Without a U, r²SCAN can turn an insulating oxide or halide with moments into a metal.", "r²SCAN can give a metal moments that are too large, or that the real one lacks, and can choose the wrong order."], "caution": "Some of these results are doubtful; see the notes after them.", "structure": {"cell": {"a": 9.909, "b": 5.682, "c": 7.268, "beta": 90.7}, "sites": [["Sr", "2a", 0, 0, 0], ["Sr", "4i", 0.3371, 0, 0.7247], ["Rh", "4i", 0.3291, 0, 0.1618], ["Pa", "2c", 0, 0, 0.5], ["O", "2b", 0, 0.5, 0], ["O", "4e", 0.25, 0.25, 0], ["O", "4i", 0.1614, 0, 0.3087], ["O", "8j", 0.0931, 0.258, 0.6739]], "relaxed_in": "r²SCAN", "before_relaxation": {"source": "a calculated one from the Alexandria database", "space_group": "P-3m1", "cell": {"a": 5.764, "c": 7.349}, "sites": [["Sr", "1a", 0, 0, 0], ["Sr", "2d", "1/3", "2/3", 0.2717], ["Rh", "2d", "1/3", "2/3", 0.8363], ["Pa", "1b", 0, 0, 0.5], ["O", "3e", 0.5, 0, 0], ["O", "6i", 0.1702, 0.8298, 0.6784]]}}, "values": {"formation_energy_eV_per_atom": -2.511, "energy_above_hull_meV_per_atom": 60, "cohesive_energy_eV_per_atom": 5.72, "band_gap_eV": 0.0, "states_at_fermi_level_per_eV_per_atom": 0.23, "unenhanced_sommerfeld_coefficient_mJ_per_K2_per_mol_of_atoms": 0.54, "density_g_per_cm3": 6.85, "volume_Å3_per_atom": 13.64, "magnetic_order": "antiferromagnetic", "kind_of_order_is_decided_in_this_method": false, "net_moment_μB_per_formula_unit": 0.0, "formation_energy_with_spin_orbit_eV_per_atom": -2.523, "band_gap_with_spin_orbit_eV": 0.0, "states_at_fermi_level_with_spin_orbit_per_eV_per_atom": 0.23, "dimensions_of_bonding": 3, "is_polar": false, "nearest_neighbours_Å": {"Rh–O": 1.97, "Pa–O": 2.13, "Sr–O": 2.56}, "neighbours": {"Sr1": "12 O at 2.74 to 2.94 Å [SrO₁₂ cuboctahedron]", "Sr2": "12 O (9 at 2.56 to 2.91 and 3 at 3.29 to 3.47 Å) and 4 Rh (1 at 3.18, 2 at 3.39 and 1 at 3.40 Å) [SrO₁₂ cuboctahedron]", "Rh": "6 O at 1.97 to 2.07 Å [RhO₆ octahedron]", "Pa": "6 O (2 at 2.13 and 4 at 2.14 Å) [PaO₆ octahedron, angles 86 to 94°]", "O1 and O2": "2 Rh at 2.00 to 2.07 Å (180° apart) and 4 Sr at 2.56 to 2.86 Å", "O3": "1 Rh at 1.99 Å, 1 Pa at 2.13 Å and 4 Sr (1 at 2.74, 2 at 2.85 and 1 at 3.47 Å)", "O4": "1 Rh at 1.97 Å, 1 Pa at 2.14 Å and 4 Sr at 2.85 to 3.29 Å"}, "shortest_distances_of_other_pairs_Å": {"Sr–Pa": 3.63, "Sr–Sr": 3.82, "Rh–Rh": 4.0}, "lowest_mixture_of_other_formulas": [{"formula": "Sr6Rh5O15", "space_group": "R32", "share_of_atoms": 0.578, "formation_energy_eV_per_atom": -1.992, "structure_is_from": "the Materials Project"}, {"formula": "SrPa2O6", "space_group": "C2/m", "share_of_atoms": 0.233, "formation_energy_eV_per_atom": -3.865, "structure_is_from": "our own calculations"}, {"formula": "Sr4Pa2O9", "space_group": "P2_1/c", "share_of_atoms": 0.111, "formation_energy_eV_per_atom": -3.536, "structure_is_by_analogy": true}, {"formula": "SrRh2O4", "space_group": "Pnma", "share_of_atoms": 0.078, "formation_energy_eV_per_atom": -1.602, "structure_is_by_analogy": true}], "energy_above_that_mixture_meV_per_atom": 60}, "notes_on_the_results": {"notes": ["The crystal's relaxation began in space group P-3m1 with 15 atoms in the primitive cell, and didn't keep that symmetry.", "Through its 12 O, Sr1 shares faces with 6 Sr, 6 Rh and 2 Pa, and corners with 12 Sr. Through its 12 O, Sr2 shares faces with 6 Sr, 5 Rh and 3 Pa, and corners with 12 Sr. Through its 6 O, Rh shares faces with 8 Sr, and corners with 3 Rh (Rh–O–Rh 180°) and 3 Pa. Through its 6 O, Pa shares faces with 8 Sr, and corners with 6 Rh.", "The magnetic order is undecided, since the lowest states are too close to rank with confidence.", "Against the structure on which the magnetic orders were first compared, the lowest one's relaxation shifts atoms by up to 0.13 Å.", "Any gap is under 0.05 eV. Its Fermi level lies about 0.3 eV below a gap of about 1.0 eV, with 2 holes between them for every 30 atoms.", "With spin–orbit coupling it has no gap, as the last band that the electrons could fill and the next touch."]}, "run_times": {"relaxation_and_ground_state": ["The learned potential PET-MAD, first guess at the structure, which DFT may not use (15 atoms): 12 s on 4 vCPUs (Intel Xeon).", "r²SCAN single point, 5 runs (15 atoms): from 12 s (48 k-points, spin-polarised) to 33 s (144 k-points, spin-polarised, light settings) on 4 vCPUs (Intel Xeon), summing to 94 s.", "r²SCAN single point, 17 runs (spin-polarised): from 7 s (15 atoms, 100 k-points, light settings) to 4.6 min (60 atoms, 72 k-points, light settings) on 16 vCPUs (Intel Xeon), summing to 15 min.", "r²SCAN relaxation, 6 runs (spin-polarised): from 22 s (15 atoms, 240 k-points, 5 steps) to 4.4 min (30 atoms, 288 k-points, 3 steps) on 16 vCPUs (Intel Xeon), summing to 14 min.", "r²SCAN single point with band energies (30 atoms, 288 k-points, bands at 181 k-points, spin-polarised): 1.7 min on 16 vCPUs (Intel Xeon).", "r²SCAN single point with density of states (30 atoms, 45 k-points, 360-point k-mesh for the density of states, spin-polarised): 50 s on 16 vCPUs (Intel Xeon).", "r²SCAN+SOC single point with density of states (30 atoms, 45 k-points, 360-point k-mesh for the density of states): 17 min on 16 vCPUs (Intel Xeon).", "r²SCAN+SOC single point with band energies (30 atoms, 45 k-points, bands at 12 k-points): 50 s on 16 vCPUs (Intel Xeon).", "Together these used 13 vCPU-hours."]}}